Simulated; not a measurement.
{"formula": "Cu2O", "space_group": "Pn-3m", "property": "orbital make-up of the electronic states", "method": {"name": "r²SCAN, with Löwdin's projections of the states", "program": "our DFT code", "known_error": "In our tests on 61 crystals, our DFT code and VASP agreed within 0.05 eV on a centre and 1 point on a share nine times in ten, but another choice of orbitals often changes a share by 10 to 60% of itself, and typically moves a centre by 0.1 eV, or by 0.3 for an early metal's d and 0.7 for a metal's p."}, "notes": ["Our DFT code projects the states on free atoms' orbitals, made orthogonal by Löwdin's method, and our own script averages over energy, so counts and shares are approximate.", "A shell's centre is the mean energy of the middle 80% of its filled states, over all its element's atoms, and its marks are the means around their 10% and 90% points. Its count includes its share of the bonds, so a formally empty shell has one too.", "What a shell has below the lowest energy that is counted, as in the 2s bands of N, O and F, is left out, so its count can be short.", "Energies are from the valence-band top, and states are counted down to −12 eV. A shell may have gaps between its marks, so its centre is a mean and needn't be a level. Weight in a distant band can pull a mark far out, and the centre too.", "The shares of the highest filled and the lowest empty state are means over any states that are degenerate with them. Those within 0.3 eV can differ, since a flatter band nearby can outweigh that state.", "The remaining notes are on the crystal's structure and ground state.", "r²SCAN binds monovalent Cu in oxides too weakly against divalent Cu and the metal, by about 0.1 eV for each Cu atom in our test against measurement. So it makes Cu₂O unstable against CuO and Cu, though the real one is stable.", "r²SCAN puts Cu's and Ag's filled d levels too high, so such a compound's gap is typically 0.8 to 1.5 eV too narrow, and can close."], "caution": "Some of these results are doubtful; see the notes after them.", "values": {"filled_shells": {"Cu 3d": {"electrons_per_atom": 9.6, "centre_eV": -2.2, "lower_mark_eV": -4.0, "upper_mark_eV": -1.1}, "O 2p": {"electrons_per_atom": 5.2, "centre_eV": -6.1, "lower_mark_eV": -7.5, "upper_mark_eV": -1.7}}, "shares_within_0.3_eV_of_the_valence_band_top_percent": {"Cu 3d": 67, "O 2p": 21, "the rest": 12}, "shares_within_0.3_eV_of_the_conduction_band_bottom_percent": {"Cu 3d": 51, "O 2p": 4, "the rest": 45}, "shares_of_the_highest_filled_state_percent": {"Cu 3d": 66, "O 2p": 21, "the rest": 12}, "shares_of_the_lowest_empty_state_percent": {"Cu 3d": 55, "the rest": 45}}, "structure": {"origin_choice": 2, "cell": {"a": 4.246}, "sites": [["Cu", "4b", 0, 0, 0], ["O", "2a", 0.25, 0.25, 0.25]], "relaxed_in": "r²SCAN", "starting_structure": "a measured one from the Crystallography Open Database"}, "ground_state": {"method": "r²SCAN", "program": "our DFT code", "energy_above_hull_meV_per_atom": 27, "magnetic_order": "none"}, "notes_on_the_results": {"notes": ["The rest of the states lies in shells that aren't named, such as most elements' outer s, or in no orbital, as between the atoms. At the conduction-band bottom it is so large that the named shells are a poor description. Most metals' empty p shells aren't projected on, so their neighbours' counts and shares take in part of that weight."]}, "run_times": {"this_property": ["Our DFT code, r²SCAN single point with density of states (6 atoms, 7×7×7 k-mesh, 13×13×13 k-mesh for the density of states): 4 s on 4 vCPUs (AMD EPYC)."]}}